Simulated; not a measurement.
{"formula": "Os2Si3", "space_group": "Pbcn", "property": "point defect", "of": {"defect": "P on Si's site", "site": ["Si", "8d", 0.1324, 0.3965, 0.397]}, "method": {"name": "r²SCAN supercell at one k-point, searched from several starting structures in PBEsol, corrected for its size, and set against HSE06's band edges", "program": "VASP 6.6.1, with our DFT code for the band edges and the permittivity, and pydefect 0.10.1 for the correction"}, "notes": ["Charges from +1 to −1 were calculated, in a supercell of 80 atoms whose images lie 10.6 Å apart. There, at one mean-value k-point, away from Γ, VASP relaxed twelve defect structures with PBEsol, and then, with r²SCAN, the best at each charge that the defect held. A relaxation stops, often at its first step in the second functional, once it is predicted to gain under 4 meV more in the first or 8 meV in the second, and that gain is counted. One that runs out of steps may have up to 50 meV left. The size correction (after Kumagai and Oba) uses a static permittivity of 43 to 65 by axis. Of three sites it is on the one that is lowest at a charge of +1, by 0.00 and 0.07 eV in PBEsol. Its other charges were started only there, and on another site its levels may differ.", "Only the nearest neighbours are listed, so longer bonds may be left out.", "The remaining notes are on the crystal's structure and ground state.", "In an intermetallic compound, boride, carbide or silicide of a transition metal, the gap in r²SCAN can be too wide as well as too narrow."], "caution": "Some of these results are doubtful; see the notes after them.", "values": {"host_band_gap_eV": 1.42, "stable_charges": [1, 0], "transition_levels": [{"charges": "+1/0", "above_valence_band_eV": 1.42, "below_conduction_band_eV": 0.0, "kind": "shallow donor"}], "formation_energy_with_fermi_level_at_valence_band_top_eV": {"+1": -0.31, "0": 1.11}, "formation_energy_with_fermi_level_in_mid_gap_eV": 0.4, "growth_for_these_energies": {"favours_the_defect": "most", "chemical_potentials_from_elements_at_0_K_eV": {"P": -0.91, "Si": -0.74}, "in_equilibrium_with": ["solid OsSi from the Materials Project", "solid OsP₂ from the Materials Project"]}}, "structure": {"cell": {"a": 11.188, "b": 8.963, "c": 5.591}, "sites": [["Os", "4c", 0, 0.0374, 0.25], ["Os", "4c", 0, 0.577, 0.25], ["Os", "8d", 0.2449, 0.1871, 0.2377], ["Si", "8d", 0.0742, 0.2048, 0.9427], ["Si", "8d", 0.1324, 0.3965, 0.397], ["Si", "8d", 0.1804, 0.0636, 0.5895]], "relaxed_in": "r²SCAN", "starting_structure": "a calculated one from the Materials Project"}, "ground_state": {"method": "r²SCAN", "program": "our DFT code", "energy_above_hull_meV_per_atom": 0, "magnetic_order": "none"}, "notes_on_the_results": {"notes": ["Aligned by the mean electrostatic potential, HSE06's valence-band top lies 0.29 eV below r²SCAN's, and its conduction-band bottom 0.16 eV above r²SCAN's, whose gap is 0.97 eV with the supercell's settings. These values leave out spin–orbit coupling, which narrows the ground state's gap by 0.09 eV. Unless it is said below, a deep level stays put while those edges move, so its depth changes by that edge's shift.", "The level (+1/0) is shallow: no deeper state of its electron was found by a search that began in PBEsol, and a hydrogen-like model with a calculated band mass of 0.38 free-electron masses binds it by under 0.01 eV.", "At a charge of +1, it has 4 Os at 2.30 to 2.41 Å and 2 Si at 2.80 to 2.83 Å, where Si had 4 Os at 2.34 to 2.48 Å and 2 Si at 2.73 to 2.79 Å.", "This method can miss carriers that trap themselves on low-spin Co in its oxides, so it may miss one on Os here, and a shallow level may in truth be deep. At a charge of −1 the extra electrons spread widely from each of the search's usual starting structures that settled in PBEsol, whose conduction band lies too low. So four distorted starting structures were relaxed again at a k-point where that band lies 0.27 eV higher. The lowest structure that kept those electrons localised gave no such state back at the usual k-point, with its atoms held. A DX centre isn't ruled out.", "With the Fermi level at the valence-band top, the formation energy is 3.31 eV at a charge of −1. By these runs that charge is never stable, and in a larger cell the defect may not keep it.", "With the Fermi level less than 0.31 eV above the valence-band top its energy is below zero, so it would form until it had pushed the Fermi level back.", "The remaining notes are on the crystal's structure and ground state.", "Learned potentials relaxed some other structures of this formula and put them higher, and DFT didn't calculate them, so one may still be lower."], "on_the_method": {"known_error": "Twenty donors' levels were 0.15 eV from measured ones on average, but the seven deeper than 0.1 eV were 0.4 off and the worst 1.4; formation energies were 0.5 eV off for Schottky and Frenkel pairs, nearly all in halides, and a like calculation of neutral oxygen vacancies was 0.8 eV off."}}, "run_times": {"this_property": ["Our DFT code, r²SCAN single point (40 atoms, 16 k-points): 29 s on 4 vCPUs (Intel Xeon).", "Our DFT code, HSE06 single point with band energies (40 atoms, 45 k-points, bands at 2 k-points): 3.7 min on 32 vCPUs (AMD EPYC).", "Our DFT code, r²SCAN single point with band energies (40 atoms, 32 k-points, bands at 4 k-points): 13 s on 16 vCPUs (Intel Xeon).", "Our DFT code, r²SCAN DFPT Γ-point phonons, permittivity and Born charges with their ground state (40 atoms, 54 k-points, 200-point k-mesh for the density and further k-points of its own for the field's response): 5.1 min on 16 vCPUs (AMD EPYC).", "pydefect, finite-size charge corrections, 13 runs: 2 to 3 s each on 4 vCPUs, summing to 29 s.", "Its runs, timed or not, include those on the perfect crystal, and any on an element, but not those behind its hull of competing phases."]}}